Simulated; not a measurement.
{"formula": "Mg4Ag5Ga2", "space_group": "C2/m", "property": "optical response and colour of a metal", "method": {"name": "r²SCAN", "program": "dft", "known_error": "In our tests on 21 metals, its reflectance near 633 nm missed the measured one by 4 percentage points in the median, but by 19 to 28 in copper, TiN and AuAl₂, and in an earlier test by 38 in VN."}, "notes": ["The spectrum is that of independent particles, without local fields or spin–orbit coupling. The free electrons' damping isn't calculated, but taken as 0.1 eV. The transitions between bands are smeared by 0.1 eV, and their lifetimes, which would smooth peaks and dips, are left out.", "A reflectance is a flat surface's at normal incidence, and the colour is that of its mirror reflection in daylight. They and ε are means over polarisations. The film is free-standing and has that mean ε, and the sunlight is AM1.5G. The sphere is far smaller than the wavelength, and a value for a range is a mean over photon energy. The dip is the lowest clear local minimum from 390 to 750 nm, and its place is only rough.", "r²SCAN puts the filled d bands of Ag too high, so any transitions from them begin too low, in a true metal by some tenths of an eV.", "The lowest plasmon is taken as the first energy at which ε₁ rises through zero with an ε₂ under 2, or under 5 if that zero is sharp. The strongest peak of energy loss can lie far higher. Over 8 eV ε₁ often grazes zero, so the plasmon can be many eV wide, and another zero could have counted. Its energy hasn't been tested against measurement."], "structure": {"cell": {"a": 10.101, "b": 4.674, "c": 8.309, "beta": 91.05}, "sites": [["Mg", "4i", 0.1651, 0, 0.2746], ["Mg", "4i", 0.4585, 0, 0.185], ["Ag", "2a", 0, 0, 0], ["Ag", "4i", 0.2774, 0, 0.9118], ["Ag", "4i", 0.3613, 0, 0.5253], ["Ga", "4i", 0.1141, 0, 0.6429]], "relaxed_in": "r²SCAN", "starting_structure": "a calculated one from the Alexandria database"}, "values": {"unscreened_plasma_energy_of_free_electrons_eV": 6.18, "least_unscreened_plasma_energy_over_polarisations_eV": 5.95, "polarisation_of_plasmon_and_onset": "none, as they are those of the mean ε", "lowest_plasmon_eV": 10.15, "interband_onset_eV": null, "reflectance_percent": {"450 nm": 73, "550 nm": 70, "633 nm": 70, "650 nm": 71}, "permittivity_at_633_nm": {"ε1": -14, "ε2": 21}, "dip_in_reflectance": {"wavelength_nm": 600, "reflectance_percent": 69}, "interband_ε2": {"0.5 eV": 111, "0.75 eV": 65, "1 eV": 43, "1.25 eV": 28, "1.5 eV": 24, "2 eV": 20, "3 eV": 9.4, "5 eV": 2.3}, "plasmonic_quality_−ε1/ε2_at_633_nm": 0.69, "colour_CIELAB": {"L*": 87, "a*": 1, "b*": -2, "C*": 3}, "sunlight_absorbed_by_an_opaque_piece_percent": 24, "daylight_through_a_10_nm_film_percent": 19, "width_of_hyperbolic_range_eV": 0.0, "absorption_of_a_small_sphere_in_water_um2_per_um3": {"400 to 700 nm": 11, "700 to 1350 nm": 3.3}, "mean_interband_ε2_from_800_to_2500_nm": 49}, "ground_state": {"method": "r²SCAN", "program": "dft", "energy_above_hull_meV_per_atom": 46, "magnetic_order": "none"}, "notes_on_the_results": {"notes": ["The free electrons' plasma energy is 6.18 eV (6.3 along b, 6.3 at 15° from c and 5.9 at 16° from a). With the transitions between bands, the lowest plasmon lies at 10.15 eV, where the mean ε₁ rises through zero and ε₂, with the free electrons' part, is 1.3.", "The mean ε₂ of the transitions between bands is already over 1 at 0.3 eV, the lowest energy that is looked at, so no onset is given. A clear window, in which it stays under 1 just above the plasmon, is looked for only where the plasmon lies under 5 eV.", "At 633 nm, by axis, ε is −20 + 17i at 28° from a, −13 + 24i along b and −9.9 + 22i at 27° from c. Depending on the polarisation, the reflectance runs from 65 to 77%, a contrast of 12 points.", "The absorption of a small sphere of it in water has no strong, clear peak between 0.5 and 5 eV, but rises to 230 μm² per μm³ by 5 eV. The sphere's plasmon needs ε₁ near −3.5 and a small ε₂."]}, "run_times": {"this_property": ["r²SCAN single point with independent-particle optics (11 atoms, 360 k-points, 140 bands, k·p interpolation between the k-points): 55 s on 16 vCPUs (AMD EPYC)."]}}